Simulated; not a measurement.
{"formula": "RbPu3F10", "space_group": "C2/m", "property": "orbital make-up of the electronic states", "method": {"name": "r²SCAN+U (U = 1 eV on Pu), with Löwdin's projections of the states", "program": "dft", "known_error": "We haven't tested it with a U on an f shell, and without a U another choice of orbitals often changes a share by 10 to 60% of itself, and typically moves a centre by 0.1 eV, or by 0.3 for an early metal's d and 0.7 for a metal's p."}, "notes": ["The DFT code projects the states on free atoms' orbitals, made orthogonal by Löwdin's method, and our own script averages over energy, so counts and shares are approximate.", "A shell's centre is the mean energy of the middle 80% of its filled states, over all its element's atoms, and its marks are the means around their 10% and 90% points. Its count includes its share of the bonds, so a formally empty shell has one too.", "What a shell has below the lowest energy that is counted, as in the 2s bands of N, O and F, is left out, so its count can be short.", "Energies are from the valence-band top, and states are counted down to −12 eV, or −17 for Rb 4p. A shell may have gaps between its marks, so its centre is a mean and needn't be a level. Weight in a distant band can pull a mark far out, and the centre too.", "The U lowers the filled states of the shell that it acts on and raises the empty ones, so these figures depend on its size.", "In reality the 5f states of Pu are much changed by spin–orbit coupling and by correlation, which are left out, so their figures are only a rough guide.", "The shares of the highest filled and the lowest empty state are means over any states that are degenerate with them. Those within 0.3 eV can differ, since a flatter band nearby can outweigh that state.", "The rest of the states lies in shells that aren't named, such as most elements' outer s, or in no orbital, as between the atoms. Most metals' empty p shells aren't projected on, so their neighbours' counts and shares take in part of that weight.", "The d shell of Pu is wide enough to take in part of the neighbours' states, so its weight in the filled states can be too high.", "These states are calculated without spin–orbit coupling, which would split Rb 4p.", "The remaining notes are on the crystal's structure and ground state.", "With spin–orbit coupling a gap in r²SCAN+U is usually too narrow, so it needn't be nearer the real one than the gap without.", "r²SCAN+U can choose the wrong magnetic order, or give one to a crystal that really has none."], "caution": "The crystal's structure or ground state is in some doubt; see the notes after the results.", "structure": {"cell": {"a": 14.866, "b": 8.58, "c": 8.595, "beta": 125.19}, "sites": [["Rb", "4i", 0.2489, 0, 0.2514], ["Pu", "4i", 0.2388, 0, 0.724], ["Pu", "8j", 0.0082, 0.2401, 0.7486], ["F", "4g", 0, 0.1686, 0], ["F", "4i", 0.1081, 0, 0.3804], ["F", "4i", 0.113, 0, 0.8392], ["F", "4i", 0.4949, 0, 0.6641], ["F", "8j", 0.1116, 0.2242, 0.609], ["F", "8j", 0.1649, 0.3272, 0.3304], ["F", "8j", 0.1705, 0.3374, 0.006]], "relaxed_in": "r²SCAN+U (U = 1 eV on Pu)", "starting_structure": "a calculated one from the Alexandria database"}, "values": {"filled_shells": {"Rb 4p": {"electrons_per_atom": 5.9, "centre_eV": -10.95, "lower_mark_eV": -11.0, "upper_mark_eV": -10.9}, "Pu 6d": {"electrons_per_atom": 0.9, "centre_eV": -6.31, "lower_mark_eV": -7.0, "upper_mark_eV": -5.2}, "Pu 5f": {"electrons_per_atom": 5.2, "centre_eV": -0.83, "lower_mark_eV": -3.0, "upper_mark_eV": -0.1}, "F 2p": {"electrons_per_atom": 5.5, "centre_eV": -5.57, "lower_mark_eV": -6.7, "upper_mark_eV": -4.7}}, "shares_within_0.3_eV_of_the_valence_band_top_percent": {"Pu 5f": 95, "F 2p": 3, "the rest": 1}, "shares_within_0.3_eV_of_the_conduction_band_bottom_percent": {"Pu 5f": 94, "F 2p": 3, "Pu 6d": 1, "the rest": 1}, "shares_of_the_highest_filled_state_percent": {"Pu 5f": 95, "F 2p": 4, "Pu 6d": 1, "the rest": 1}, "shares_of_the_lowest_empty_state_percent": {"Pu 5f": 96, "F 2p": 2, "Pu 6d": 1, "the rest": 1}, "other_spins_edge_below_the_valence_band_top_eV": 4.47, "other_spins_edge_above_the_conduction_band_bottom_eV": 1.24, "top_and_bottom_have_opposite_spins": false}, "ground_state": {"method": "r²SCAN+U", "program": "dft", "energy_above_hull_meV_per_atom": 41, "magnetic_order": "ferromagnetic", "kind_of_order_is_decided_in_this_method": false}, "notes_on_the_results": {"notes": ["The highest energy at which Rb 4p holds most of the states is −10.88 eV, and the next band begins 3.55 eV above that.", "The remaining notes are on the crystal's structure and ground state.", "The crystal's relaxation began in space group Fm-3m with 28 atoms in the primitive cell, and didn't keep that symmetry.", "The ground state's moments on plutonium are the spins alone, without the orbital moments that spin–orbit coupling brings. The real moments on plutonium, and their order, may be quite different, or they may vanish.", "The magnetic order is undecided, since the lowest states are too close to rank with confidence.", "The electrons with a U may settle in several states, and this is the lowest that a search found in this cell. An order of f orbitals can distort a crystal far more here than it really does."]}, "run_times": {"this_property": ["r²SCAN+U single point with density of states (28 atoms, 4×4×4 k-mesh, 576-point k-mesh for the density of states, spin-polarised): 12 min on 16 vCPUs (Intel Xeon)."]}}